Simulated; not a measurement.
{"formula": "ZnNiF6", "space_group": "R-3", "property": "refractive index and optical absorption", "method": {"name": "r²SCAN+U by independent particles, moved to HSE06's gap, without excitons, local fields, phonons or spin–orbit coupling", "program": "dft"}, "notes": ["The onsets share the error of HSE06's gap. In our tests on eight compounds of Cr, Fe, Co or Ni without moments, HSE06's gap was always wider than the measured one, by 0.5 to 2.3 eV, about as much as it lay above plain r²SCAN's.", "Coordinates of k are in the reciprocal axes of the conventional cell.", "The remaining notes are on the crystal's structure and ground state.", "In a compound of low-spin Fe, Co or Ni without moments, the gap in r²SCAN+U can be too wide as well as too narrow."], "caution": "Some of these results are doubtful; see the notes after them.", "structure": {"cell": {"a": 4.839, "c": 13.084}, "sites": [["Zn", "3a", 0, 0, 0], ["Ni", "3b", 0, 0, 0.5], ["F", "18f", 0.0175, 0.3087, 0.5788]], "relaxed_in": "r²SCAN+U (U = 2.4 eV on Ni)", "starting_structure": "a calculated one from the Materials Project"}, "values": {"refractive_index_at_long_wavelengths": 1.93, "electronic_permittivity": 3.74, "refractive_index_at_589_nm": 2.05, "refractive_index_at_589_nm_by_polarisation": {"across c": 2.03, "along c": 2.08}, "birefringence_at_long_wavelengths": 0.038, "birefringence_at_589_nm": 0.049, "abbe_number": 10, "onset_of_direct_absorption_at_1_per_μm_eV": 3.72, "onset_above_band_gap_eV": 0.03, "onset_of_direct_absorption_at_10_per_μm_eV": 3.83, "direct_absorption_at_589_nm_per_μm": 0, "efficiency_of_an_ideal_solar_cell_0.5_μm_thick_by_direct_absorption_percent": 0.5}, "ground_state": {"method": "r²SCAN+U", "program": "dft", "energy_above_hull_meV_per_atom": 0, "magnetic_order": "none"}, "notes_on_the_results": {"notes": ["The shift to HSE06's gap, of 1.60 eV, is probably set by d or f levels. It would then be false for the other transitions, and this spectrum far from the real one.", "Every transition is moved up by 1.60 eV, which makes the least direct gap 3.70 eV, as in HSE06. That is also its band gap.", "The transition across r²SCAN+U's least direct gap, at the zone-boundary point k = (0, 0.5, 1), is forbidden or nearly so: its Kane energy 2|p|²/m is under 0.01 eV. No transition at that point up to 3.0 eV higher has a mean Kane energy of 1 eV.", "Up to 11 eV, the mean ε₂, smoothed, has peaks of 10 at 4.1 eV, 4.9 at 5.2 eV, 4.9 at 5.9 eV and 2.7 at 7.8 eV.", "If this gap lies between the filled and the empty d levels of Ni, HSE06 may overstate it, since in pyrite it sets such levels over 1 eV farther apart than GW does (Zhang and Jiang, 2021, Front. Chem. 9, 747972). The onsets would then be too high, and the index too low."], "on_the_method": {"known_error": "In our test on pyrite, in which so large a shift was set by d levels, this method put the edge of absorption over 1 eV too high."}}, "run_times": {"this_property": ["HSE06 single point with band energies (8 atoms, 100 k-points, bands at 3 k-points): 17 s on 16 vCPUs (AMD EPYC).", "r²SCAN+U single point with independent-particle optics, 2 runs (8 atoms, 448 k-points): 17 s (1 k-point for the optics, 17 empty bands) and 3.0 min (27 empty bands) on 4 vCPUs (AMD EPYC).", "Together these used 18 vCPU-minutes."]}}